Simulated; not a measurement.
{"formula": "BaAu2GaGe", "space_group": "I-4m2", "property": "orbital make-up of the electronic states", "method": {"name": "r²SCAN, with Löwdin's projections of the states", "program": "our DFT code", "known_error": "In our tests on 61 crystals, our DFT code and VASP agreed within 0.05 eV on a centre and 1 point on a share nine times in ten, but another choice of orbitals often changes a share by 10 to 60% of itself, and typically moves a centre by 0.1 eV, or by 0.3 for an early metal's d and 0.7 for a metal's p."}, "notes": ["Our DFT code projects the states on free atoms' orbitals, made orthogonal by Löwdin's method, and our own script averages over energy, so counts and shares are approximate.", "A shell's centre is the mean energy of the middle 80% of its filled states, over all its element's atoms, and its marks are the means around their 10% and 90% points. Its count includes its share of the bonds, so a formally empty shell has one too.", "Energies are from the Fermi level, and states are counted down to −12 eV, or −17 for Ba 5p, Ga 4s, Ga 4p, Ge 4s and Ge 4p. A shell may have gaps between its marks, so its centre is a mean and needn't be a level. Weight in a distant band can pull a mark far out, and the centre too.", "Densities of states are of both spins, and are converged to about 5%, except beside narrow peaks and in dips. Those at the Fermi level are averaged over about 0.1 eV, so beside a steep edge they take in its tail.", "The rest of the states lies in shells that aren't named, such as most elements' outer s, or in no orbital, as between the atoms. Most metals' empty p shells aren't projected on, so their neighbours' counts and shares take in part of that weight.", "The empty d shell of Ba is projected on for the shares, and not for the counts.", "The d shell of Ba is wide enough to take in part of the neighbours' states, so its weight at the Fermi level can be too high.", "These states are calculated without spin–orbit coupling, which would split Au 5d and Ba 5p."], "values": {"filled_shells": {"Ba 5p": {"electrons_per_atom": 6.0, "centre_eV": -13.51, "lower_mark_eV": -13.7, "upper_mark_eV": -12.7}, "Au 5d": {"electrons_per_atom": 9.6, "centre_eV": -4.93, "lower_mark_eV": -6.0, "upper_mark_eV": -3.5}, "Ga 4s": {"electrons_per_atom": 1.5, "centre_eV": -5.98, "lower_mark_eV": -8.7, "upper_mark_eV": -1.5}, "Ga 4p": {"electrons_per_atom": 2.3, "centre_eV": -3.18, "lower_mark_eV": -8.6, "upper_mark_eV": -0.3}, "Ge 4s": {"electrons_per_atom": 1.7, "centre_eV": -8.25, "lower_mark_eV": -10.2, "upper_mark_eV": -2.3}, "Ge 4p": {"electrons_per_atom": 3.1, "centre_eV": -3.09, "lower_mark_eV": -6.8, "upper_mark_eV": -0.4}}, "states_at_the_fermi_level_per_eV_per_atom": 0.44, "mean_states_per_eV_per_atom_in_ranges_from_the_fermi_level": {"−1.5 to 0 eV": 0.46, "−0.3 to 0 eV": 0.45, "0 to 0.3 eV": 0.43, "0 to 1.5 eV": 0.38}, "shares_at_the_fermi_level_percent": {"Ga 4p": 25, "Ba 5d": 24, "Ge 4p": 21, "Au 5d": 9, "Ga 4s": 4, "Ge 4s": 3, "the rest": 14}, "states_at_the_fermi_level_per_eV_per_atom_of_its_element": {"Ba 5d": 0.53, "Au 5d": 0.1, "Ga 4s": 0.084, "Ga 4p": 0.54, "Ge 4s": 0.063, "Ge 4p": 0.47}}, "structure": {"cell": {"a": 4.625, "c": 10.854}, "sites": [["Ba", "2a", 0, 0, 0], ["Au", "4e", 0, 0, 0.3653], ["Ga", "2c", 0, 0.5, 0.25], ["Ge", "2d", 0, 0.5, 0.75]], "relaxed_in": "r²SCAN", "starting_structure": "a calculated one from the Alexandria database"}, "ground_state": {"method": "r²SCAN", "program": "our DFT code", "energy_above_hull_meV_per_atom": 38, "magnetic_order": "none"}, "notes_on_the_results": {"notes": ["Within 1.5 eV of the Fermi level the density of states, per eV and atom and averaged over about 0.1 eV, is highest (0.57) at −0.50 eV. Within 1.5 eV of the Fermi level it is lowest (0.30) at +1.10 eV."]}, "run_times": {"this_property": ["Our DFT code, r²SCAN single point with density of states, 2 runs (5 atoms, 8×8×8 k-mesh, 16×16×16 k-mesh for the density of states): 1.7 to 2.0 min each on 4 vCPUs (Intel Xeon).", "Of these, the runs added for the analysis of the shells (methods run: r²SCAN) used 6.7 vCPU-minutes.", "Of these, the runs added for the analysis of the Fermi level (methods run: r²SCAN) used 8.2 vCPU-minutes.", "A calculation may also rest on runs that weren't added for it."]}}